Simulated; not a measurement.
{"formula": "RaMnN2", "space_group": "Cmce", "property": "band gap", "method": {"name": "HSE06, without phonons or spin–orbit coupling", "program": "dft", "known_error": "In our tests HSE06 left no gap in two magnets that are measured to have one of about 1 eV or more."}, "notes": ["The calculation keeps the crystal's symmetry, so it could miss a gap that needs orbitals or charges to order, or atoms to pair.", "The remaining notes are on the crystal's structure and ground state.", "Nearly all the compounds of Ra from which the hull is built are copies of like elements' compounds, so a missing competing phase is likelier than usual.", "r²SCAN can give a metal moments that are too large, or that the real one lacks, and can choose the wrong order."], "values": {"band_gap_eV": 0.0}, "structure": {"cell": {"a": 5.923, "b": 11.616, "c": 7.931}, "sites": [["Ra", "8f", 0, 0.1587, 0.0633], ["Mn", "8f", 0, 0.0497, 0.6371], ["N", "8e", 0.25, 0.4079, 0.25], ["N", "8f", 0, 0.1068, 0.4196]], "relaxed_in": "r²SCAN", "starting_structure": "a guess, made by putting other elements into another crystal's structure, with its cell estimated from like compounds, by learned potentials and a fit to DFT's volumes"}, "ground_state": {"method": "r²SCAN", "program": "dft", "energy_above_hull_meV_per_atom": 0, "band_gap_eV": 0.0, "band_gap_with_spin_orbit_eV": 0.0, "magnetic_order": "antiferromagnetic"}, "run_times": {"this_property": ["HSE06 single point with band energies, 2 runs (16 atoms, 36 k-points, bands at 4 k-points, spin-polarised): 78 to 99 s each on 32 vCPUs (Intel Xeon).", "PBEsol+U single point, 5 runs (16 atoms, 12 k-points, spin-polarised): 27 to 50 s each on 4 vCPUs (Intel Xeon), summing to 3.3 min.", "PBEsol+U search for the lowest filling of the orbitals (16 atoms, 12 k-points, spin-polarised, light settings): 1.7 min on 4 vCPUs (Intel Xeon).", "Together these used 1.9 vCPU-hours."]}}